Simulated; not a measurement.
{"formula": "Hf2CuGa3", "space_group": "Cm", "property": "Bader charges", "method": {"name": "r²SCAN, with Bader's analysis of the density", "program": "our DFT code", "known_error": "In our tests on over 100 crystals, our DFT code's and VASP's mean charges of an element differed by 0.01 e in the median, and by about 0.3 e at most, in perchlorates, where our DFT code's match a calculation with all the electrons."}, "notes": ["Sites are numbered by element in the order of the structure's list, and are given only where an element's atoms differ by 0.05 e or more.", "A Bader charge is not an oxidation state: in a salt it's usually smaller, and in an alloy it also counts how the atoms share the space.", "Our own script averages the atoms' charges, and gives any maximum of the density on a bond between two like atoms of a non-metal or metalloid to those atoms.", "Electrons between the atoms, as in an electride, count as an atom's unless the density has a maximum there.", "The values leave out spin–orbit coupling."], "caution": "The crystal's structure or ground state is in some doubt; see the notes after the results.", "values": {"mean_charges_e": {"Hf": 1.4, "Cu": -0.71, "Ga": -0.7}, "charges_of_unlike_sites_e": {"Ga1": -0.75, "Ga2": -0.68, "Ga3": -0.66}, "mean_basin_volumes_Å3": {"Hf": 15.3, "Cu": 15.2, "Ga": 17.5}}, "structure": {"cell": {"a": 9.849, "b": 4.072, "c": 6.477, "beta": 130.9}, "sites": [["Hf", "2a", 0, 0, 0], ["Hf", "2a", 0.0971, 0, 0.6017], ["Cu", "2a", 0.3816, 0, 0.1953], ["Ga", "2a", 0.388, 0, 0.5972], ["Ga", "2a", 0.6946, 0, 0.4135], ["Ga", "2a", 0.7198, 0, 0.0149]], "relaxed_in": "r²SCAN", "starting_structure": "a calculated one from the Materials Project"}, "ground_state": {"method": "r²SCAN", "program": "our DFT code", "energy_above_hull_meV_per_atom": 0, "magnetic_order": "none"}, "notes_on_the_results": {"notes": ["The remaining notes are on the crystal's structure and ground state.", "Learned potentials relaxed some other structures of this formula and put them higher, and DFT didn't calculate them, so one may still be lower."]}, "run_times": {"this_property": ["Our DFT code, r²SCAN single point with Bader charges (6 atoms, 1,008 k-points): 68 s on 4 vCPUs (AMD EPYC)."]}}